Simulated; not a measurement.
{"formula": "Rh4Cu3", "space_group": "I4/mmm", "property": "orbital make-up of the electronic states", "method": {"name": "r²SCAN, with Löwdin's projections of the states", "program": "our DFT code", "known_error": "In our tests on 61 crystals, our DFT code and VASP agreed within 0.05 eV on a centre and 1 point on a share nine times in ten, but another choice of orbitals often changes a share by 10 to 60% of itself, and typically moves a centre by 0.1 eV, or by 0.3 for an early metal's d and 0.7 for a metal's p."}, "notes": ["Our DFT code projects the states on free atoms' orbitals, made orthogonal by Löwdin's method, and our own script averages over energy, so counts and shares are approximate.", "A shell's centre is the mean energy of the middle 80% of its filled states, over all its element's atoms, and its marks are the means around their 10% and 90% points. Its count includes its share of the bonds, so a formally empty shell has one too.", "Energies are from the Fermi level, and states are counted down to −12 eV. A shell may have gaps between its marks, so its centre is a mean and needn't be a level. Weight in a distant band can pull a mark far out, and the centre too.", "Densities of states are of both spins, and are converged to about 5%, except beside narrow peaks and in dips. Those at the Fermi level are averaged over about 0.1 eV, so beside a steep edge they take in its tail.", "The rest of the states lies in shells that aren't named, such as most elements' outer s, or in no orbital, as between the atoms. Most metals' empty p shells aren't projected on, so their neighbours' counts and shares take in part of that weight."], "caution": "The crystal's structure or ground state is in some doubt; see the notes after the results.", "structure": {"cell": {"a": 2.687, "c": 25.002}, "sites": [["Rh", "4e", 0, 0, 0.1458], ["Rh", "4e", 0, 0, 0.4271], ["Cu", "2a", 0, 0, 0], ["Cu", "4e", 0, 0, 0.282]], "relaxed_in": "r²SCAN", "starting_structure": "a calculated one from the Alexandria database"}, "values": {"filled_shells": {"Rh 4d": {"electrons_per_atom": 8.2, "centre_eV": -2.95, "lower_mark_eV": -5.3, "upper_mark_eV": -0.6}, "Cu 3d": {"electrons_per_atom": 9.7, "centre_eV": -2.72, "lower_mark_eV": -4.3, "upper_mark_eV": -1.3}}, "states_at_the_fermi_level_per_eV_per_atom": 1.08, "mean_states_per_eV_per_atom_in_ranges_from_the_fermi_level": {"−1.5 to 0 eV": 1.25, "−0.3 to 0 eV": 1.07, "0 to 0.3 eV": 1.14, "0 to 1.5 eV": 0.64}, "shares_at_the_fermi_level_percent": {"Rh 4d": 83, "Cu 3d": 11, "the rest": 7}, "states_at_the_fermi_level_per_eV_per_atom_of_its_element": {"Rh 4d": 1.56, "Cu 3d": 0.27}}, "ground_state": {"method": "r²SCAN", "program": "our DFT code", "energy_above_hull_meV_per_atom": 51, "magnetic_order": "ferromagnetic", "kind_of_order_is_decided_in_this_method": false}, "notes_on_the_results": {"notes": ["Within 1.5 eV of the Fermi level the density of states, per eV and atom and averaged over about 0.1 eV, is highest (1.63) at −1.25 eV. Within 1.5 eV of the Fermi level it is lowest (0.26) at the upper end of that range.", "The remaining notes are on the crystal's structure and ground state.", "The magnetic order is undecided, since the lowest states are too close to rank with confidence. DFT often gives a metal weak moments that the real one lacks, so this one's may not be real."]}, "run_times": {"this_property": ["Our DFT code, r²SCAN single point with density of states (7 atoms, 13×13×13 k-mesh, 24×24×24 k-mesh for the density of states, spin-polarised): 1.7 min on 16 vCPUs (AMD EPYC)."]}}